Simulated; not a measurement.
{"material": "amorphous SiO₂/largely crystalline HfO₂ with an oxide layer of Hg, at 10.9×10¹⁴ cations/cm²", "family": "thinner and thicker dipole layers between amorphous silica and largely crystalline hafnia", "design": {"dopant": "Hg", "codopant": null, "share": 50, "cations": 12}, "added_cations_1e14_per_cm2": {"Hg": 10.88}, "method": "Learned potentials made this structure. NEP89 quenched the two films, and PET-MAD relaxed them, and then, with every mass set to 25 u, melted the middle of the stack at 5000 K, held it at 3200 K for 4.5 ps, cooled it to 1400 K in 9 ps and then to 100 K, and relaxed it. r²SCAN at 500 eV (PAW, Γ point, dipole correction) then relaxed it for up to 12 steps, towards 0.12 eV/Å. Atoms tagged 0 stayed where the potentials put them, and those tagged 2 moved as one body. The undoped stacks' and crystalline oxides' values were calculated beforehand in the DFT code, with the same PAW files. A threshold shift is the vacuum step of a blank, which is the same stack with a layer of HfO₂, less this stack's. The blank's layer has as many cations as this one. What HSE06 adds to the blank is taken from a blank with eight. No cell was tested for whether bonds still join the silica to the hafnia.", "check_against_measurements": "At this dose the method failed its check. With La, Al and Y, mean shifts from the blank were 0.37 V off, where predicting no shift gives 0.29, though the three came out in the measured order. From the stack with no layer, which wasn't the check's zero, they were 0.20 V off. The measured values were interpolated or scaled from other doses, and the other elements and quantities are unchecked at this one. No measured shift was compared for Hg.", "limits": "There is no silicon channel, gate metal or fixed charge, and the layer was put at the interface by hand. The potentials have no explicit long-range electrostatics. PET-MAD's energies favour large dipoles more than r²SCAN's do, so it probably exaggerates differences between layers. The slab's free faces can set its gap. The melt's height is fixed by an assumed volume for each oxide, which the added thickness mostly repeats.", "note": "This is one small glass. Its step scatters from glass to glass by 0.6 to 1.2 V, depending on the layer, so only the mean of many is a prediction. A state's shares are as the DFT code divides it among the atoms, and another division would give other shares.", "zero_of_the_shifts": "The blank only adds HfO₂ to HfO₂, which should shift nothing, yet its vacuum step lies 0.41 ± 0.05 V from that of the stack with no layer, for an unknown cause. So the zero of these shifts is unsure by about that much, and those from the blank were mostly more negative than the measured ones.", "r2SCAN": {"vacuum_step_hafnia_less_silica_eV": -0.388, "slab_gap_eV": 1.819, "highest_filled_state_shares": {"O": 0.95, "Si": 0.0, "Hf": 0.04, "Hg": 0.01}, "lowest_empty_state_shares": {"O": 0.45, "Si": 0.01, "Hf": 0.02, "Hg": 0.52}, "threshold_shift_V": -1.162, "largest_force_left_eV_per_angstrom": 0.147, "dopants": {"Hg": {"effective_coordination_number": 2.45, "oxygen_bond_angstrom": 2.113, "share_of_its_oxygens_on_Si": 0.5, "share_of_its_oxygens_on_Hf": 0.54}}, "Si_O_Si_bridges": 40, "oxygens_on_one_Si": 16, "O_O_bonds": 1}, "structure_from_the_learned_potentials": {"cell_angstrom": [10.5, 10.5, 30.0], "elements": "O Si Si O O O Si O O O O Si O Si Si O Si Si O O O Si Si O O O O O O O O O Si O O O Si Si O O O Si O O O O Si O Si O Si O O O O Si O O Si Si O O Si Si O O Si O Si O O O Hf O O Hf O O Hf O O O Hf Hf Hf O O Hf O O Hf O O Hf O O O Hf O O O O O O Hf Hf O O O O O O O O O O O Hf Hf O O O O O O Hf Hf O O Hf O O Hf Hf Hf O O O O Hf O Hf Hf Hf O Hg O O Hg Hg O O O Hg O Hg Hg Hg O Hg O Hg Hg O Hg O O Hg", "tags": "110111100111101011111011101101111001010000000011000001100111110010010000122122112221122122111222111111122111211212221221112122122211222221111221111111111111111111111111", "positions_angstrom": [[1.632, 2.413, 9.137], [2.257, 8.551, 9.147], [0.545, 3.571, 8.716], [3.786, 4.322, 13.739], [0.135, 4.346, 10.0], [8.789, 3.178, 11.622], [6.78, 9.733, 14.227], [4.433, 6.752, 5.129], [5.133, 9.379, 5.625], [8.409, 9.344, 10.218], [4.843, 5.481, 9.358], [5.945, 1.882, 13.379], [5.835, 2.947, 14.632], [8.955, 9.348, 6.766], [5.559, 8.766, 11.411], [5.259, 4.156, 5.185], [1.038, 10.321, 11.159], [8.188, 7.818, 10.694], [0.872, 10.034, 12.736], [5.68, 9.639, 15.383], [1.665, 5.272, 12.555], [8.358, 6.497, 8.02], [0.206, 2.502, 16.292], [6.305, 2.384, 11.875], [2.993, 3.354, 11.269], [4.256, 7.725, 7.567], [8.745, 6.773, 9.55], [10.131, 2.907, 17.748], [6.817, 6.023, 7.943], [6.155, 9.102, 12.872], [1.076, 6.756, 16.575], [6.571, 7.639, 10.808], [4.655, 0.162, 9.197], [9.848, 2.943, 7.742], [9.446, 10.3, 7.98], [4.021, 8.325, 11.606], [4.066, 5.213, 5.563], [2.755, 2.113, 10.254], [5.896, 3.523, 7.596], [5.955, 1.586, 5.67], [10.474, 4.151, 5.453], [6.244, 3.152, 6.05], [1.408, 8.662, 7.803], [2.59, 8.597, 5.562], [10.284, 9.016, 5.84], [8.441, 7.936, 7.34], [7.497, 2.717, 10.773], [10.307, 0.553, 10.409], [6.064, 0.06, 6.284], [7.864, 3.404, 5.863], [1.165, 8.214, 6.27], [2.559, 4.74, 5.116], [1.379, 4.453, 7.619], [7.925, 1.43, 9.807], [4.156, 1.669, 9.547], [1.242, 4.994, 6.067], [0.971, 6.608, 6.099], [2.69, 6.952, 9.303], [2.559, 3.892, 12.751], [8.991, 0.2, 9.533], [5.547, 10.059, 10.42], [6.993, 3.978, 9.841], [9.262, 3.897, 6.527], [3.867, 6.323, 8.356], [3.374, 9.696, 9.053], [5.434, 0.229, 7.783], [4.122, 8.143, 5.968], [1.321, 8.878, 10.428], [6.134, 4.733, 8.657], [9.126, 5.378, 7.169], [7.634, 10.082, 6.127], [3.843, 5.244, 7.162], [3.419, 2.348, 18.278], [5.535, 7.728, 23.068], [5.534, 10.451, 22.874], [0.349, 7.696, 19.548], [9.034, 7.728, 23.066], [7.286, 5.242, 24.829], [5.407, 10.471, 17.203], [9.388, 6.234, 19.105], [9.037, 10.451, 22.875], [0.284, 2.801, 24.879], [9.034, 3.949, 24.456], [8.972, 5.18, 20.714], [0.383, 2.32, 19.549], [3.784, 5.242, 24.829], [9.033, 2.477, 23.066], [3.506, 2.741, 15.039], [3.784, 8.05, 24.881], [7.284, 2.8, 24.884], [8.783, 10.207, 20.707], [7.383, 4.048, 20.017], [3.923, 3.818, 20.92], [9.036, 9.198, 24.458], [0.285, 8.05, 24.881], [0.285, 10.492, 24.832], [1.847, 2.606, 16.39], [2.022, 5.0, 20.687], [7.295, 6.272, 21.272], [4.761, 8.805, 18.065], [2.031, 3.637, 19.146], [9.018, 7.385, 12.017], [7.021, 9.312, 20.239], [0.284, 5.242, 24.829], [2.035, 3.948, 24.456], [3.764, 7.728, 19.459], [4.042, 1.277, 16.518], [10.066, 3.658, 15.3], [7.284, 10.491, 24.831], [3.682, 1.079, 21.297], [2.093, 6.369, 19.201], [9.036, 5.202, 22.872], [4.895, 1.03, 18.98], [2.035, 10.451, 22.874], [5.535, 5.202, 22.873], [5.535, 2.477, 23.069], [7.224, 1.102, 21.272], [5.535, 3.948, 24.456], [7.284, 6.613, 23.355], [7.606, 5.894, 16.63], [3.977, 9.127, 20.828], [4.556, 3.683, 19.585], [2.035, 2.476, 23.066], [0.527, 1.179, 21.264], [3.785, 2.801, 24.882], [3.784, 1.362, 23.357], [5.603, 5.153, 20.694], [7.285, 8.05, 24.883], [2.034, 5.202, 22.873], [2.035, 9.198, 24.457], [0.366, 6.42, 21.207], [3.768, 6.351, 21.177], [0.284, 6.612, 23.355], [5.536, 9.198, 24.458], [0.283, 1.362, 23.356], [2.034, 7.728, 23.064], [3.784, 10.492, 24.832], [9.258, 1.057, 19.389], [8.14, 9.033, 14.752], [2.083, 10.331, 20.738], [9.223, 8.795, 18.642], [7.284, 1.362, 23.357], [3.784, 6.613, 23.355], [5.463, 0.101, 20.758], [4.385, 1.355, 13.54], [9.513, 10.247, 17.202], [1.9, 2.736, 13.677], [7.078, 0.793, 13.796], [7.357, 2.463, 18.675], [9.737, 9.499, 13.687], [7.158, 0.887, 17.379], [0.099, 9.146, 20.894], [2.307, 0.806, 11.109], [7.279, 7.528, 18.71], [5.427, 6.445, 19.173], [9.47, 3.228, 13.469], [10.039, 5.681, 11.378], [2.522, 5.285, 16.87], [4.012, 3.884, 16.807], [2.046, 8.245, 15.333], [1.97, 1.082, 19.046], [2.943, 6.743, 12.082], [3.335, 10.027, 14.003], [10.239, 1.017, 15.784], [9.608, 6.086, 16.452], [2.004, 8.866, 19.204], [0.09, 3.916, 20.75], [6.777, 4.406, 15.637]]}, "structure_after_r2SCAN": {"cell_angstrom": [10.5, 10.5, 30.0], "elements": "O Si Si O O O Si O O O O Si O Si Si O Si Si O O O Si Si O O O O O O O O O Si O O O Si Si O O O Si O O O O Si O Si O Si O O O O Si O O Si Si O O Si Si O O Si O Si O O O Hf O O Hf O O Hf O O O Hf Hf Hf O O Hf O O Hf O O Hf O O O Hf O O O O O O Hf Hf O O O O O O O O O O O Hf Hf O O O O O O Hf Hf O O Hf O O Hf Hf Hf O O O O Hf O Hf Hf Hf O Hg O O Hg Hg O O O Hg O Hg Hg Hg O Hg O Hg Hg O Hg O O Hg", "tags": "110111100111101011111011101101111001010000000011000001100111110010010000122122112221122122111222111111122111211212221221112122122211222221111221111111111111111111111111", "positions_angstrom": [[1.598, 2.378, 9.102], [2.257, 8.551, 9.144], [0.545, 3.571, 8.716], [3.788, 4.362, 13.6], [0.182, 4.368, 10.003], [8.838, 3.06, 11.524], [6.825, 9.772, 14.119], [4.433, 6.752, 5.129], [5.133, 9.379, 5.625], [8.392, 9.321, 10.197], [4.84, 5.475, 9.355], [5.938, 1.915, 13.296], [5.816, 2.992, 14.527], [8.955, 9.348, 6.766], [5.63, 8.779, 11.36], [5.259, 4.156, 5.185], [1.041, 10.322, 11.157], [8.161, 7.796, 10.663], [0.908, 10.004, 12.731], [5.604, 9.611, 15.135], [1.678, 5.337, 12.436], [8.358, 6.497, 8.02], [0.194, 2.615, 16.121], [6.303, 2.404, 11.792], [2.984, 3.4, 11.152], [4.256, 7.725, 7.567], [8.772, 6.756, 9.542], [10.13, 3.018, 17.576], [6.817, 6.023, 7.943], [6.456, 9.101, 12.699], [1.017, 6.809, 16.511], [6.536, 7.602, 10.682], [4.651, 0.165, 9.184], [9.848, 2.943, 7.742], [9.446, 10.3, 7.98], [4.107, 8.41, 11.751], [4.066, 5.213, 5.563], [2.739, 2.113, 10.208], [5.896, 3.523, 7.596], [5.955, 1.586, 5.67], [10.474, 4.151, 5.453], [6.244, 3.152, 6.05], [1.408, 8.662, 7.803], [2.59, 8.597, 5.562], [10.284, 9.016, 5.84], [8.441, 7.936, 7.34], [7.505, 2.692, 10.705], [10.28, 0.525, 10.431], [6.064, 0.06, 6.284], [7.864, 3.404, 5.863], [1.165, 8.214, 6.27], [2.559, 4.74, 5.116], [1.379, 4.453, 7.619], [7.905, 1.405, 9.734], [4.142, 1.667, 9.514], [1.242, 4.994, 6.067], [0.971, 6.608, 6.099], [2.705, 6.961, 9.318], [2.554, 3.945, 12.627], [8.982, 0.179, 9.525], [5.57, 10.074, 10.383], [7.03, 3.989, 9.812], [9.262, 3.897, 6.527], [3.867, 6.323, 8.356], [3.381, 9.683, 9.064], [5.434, 0.229, 7.783], [4.122, 8.143, 5.968], [1.331, 8.878, 10.429], [6.134, 4.733, 8.657], [9.126, 5.378, 7.169], [7.634, 10.082, 6.127], [3.843, 5.244, 7.162], [3.471, 2.34, 18.119], [5.589, 7.742, 22.814], [5.588, 10.465, 22.62], [0.404, 7.711, 19.258], [9.088, 7.742, 22.812], [7.34, 5.256, 24.575], [5.432, 10.475, 16.992], [9.427, 6.245, 18.835], [9.091, 10.465, 22.621], [0.338, 2.815, 24.625], [9.089, 3.963, 24.202], [9.027, 5.204, 20.462], [0.433, 2.336, 19.331], [3.838, 5.256, 24.575], [9.087, 2.491, 22.812], [3.483, 2.767, 14.908], [3.838, 8.064, 24.627], [7.338, 2.814, 24.63], [8.857, 10.242, 20.467], [7.452, 4.058, 19.747], [3.958, 3.86, 20.739], [9.09, 9.212, 24.204], [0.339, 8.064, 24.627], [0.34, 10.506, 24.578], [1.83, 2.628, 16.221], [2.064, 5.019, 20.468], [7.346, 6.283, 21.009], [4.864, 8.783, 17.842], [2.101, 3.641, 18.946], [8.959, 7.361, 12.006], [7.108, 9.324, 19.983], [0.338, 5.256, 24.575], [2.089, 3.962, 24.202], [3.827, 7.714, 19.241], [4.047, 1.284, 16.324], [10.117, 3.822, 15.148], [7.338, 10.505, 24.577], [3.738, 1.093, 21.028], [2.15, 6.369, 18.961], [9.09, 5.216, 22.618], [4.956, 1.002, 18.739], [2.09, 10.465, 22.62], [5.589, 5.216, 22.619], [5.589, 2.491, 22.815], [7.286, 1.123, 21.009], [5.589, 3.962, 24.202], [7.338, 6.627, 23.102], [7.532, 6.095, 16.305], [4.05, 9.136, 20.581], [4.642, 3.572, 19.468], [2.089, 2.49, 22.812], [0.559, 1.173, 21.01], [3.839, 2.815, 24.628], [3.838, 1.376, 23.103], [5.668, 5.142, 20.452], [7.339, 8.064, 24.629], [2.088, 5.216, 22.619], [2.089, 9.212, 24.203], [0.406, 6.44, 20.937], [3.821, 6.376, 20.931], [0.338, 6.626, 23.101], [5.59, 9.212, 24.204], [0.337, 1.376, 23.102], [2.088, 7.742, 22.811], [3.839, 10.506, 24.578], [9.317, 1.068, 19.116], [8.155, 9.117, 14.766], [2.148, 10.33, 20.49], [9.313, 8.786, 18.306], [7.338, 1.376, 23.104], [3.838, 6.627, 23.101], [5.532, 0.101, 20.527], [4.387, 1.374, 13.422], [9.546, 10.323, 16.957], [1.869, 2.794, 13.532], [7.083, 0.844, 13.727], [7.404, 2.456, 18.427], [9.747, 9.527, 13.664], [7.196, 0.856, 17.128], [0.144, 9.151, 20.608], [2.294, 0.824, 11.091], [7.292, 7.564, 18.467], [5.454, 6.392, 18.915], [9.502, 3.27, 13.359], [10.027, 5.685, 11.376], [2.469, 5.303, 16.748], [3.98, 3.909, 16.627], [2.017, 8.294, 15.329], [2.006, 1.083, 18.804], [3.002, 6.8, 12.088], [3.356, 10.026, 13.949], [10.152, 1.183, 15.554], [9.54, 6.222, 16.267], [2.084, 8.87, 18.958], [0.136, 3.929, 20.521], [6.731, 4.532, 15.424]]}, "run_times": ["melt and quench of 2 cells with the learned potential PET-MAD, 64 runs (168 atoms): 2,185 to 7,542 s each on 4 vCPUs (AMD EPYC, Intel Xeon).", "r²SCAN relaxation, 117 runs (168 atoms): 182 to 1,627 s each on 16 vCPUs (AMD EPYC, Intel Xeon).", "HSE06 single point, 3 runs (168 atoms): 560 to 1,955 s each on 16 vCPUs (AMD EPYC, Intel Xeon)."]}